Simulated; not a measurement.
{"formula": "Hf2PtP2", "space_group": "P6_3/mmc", "property": "Bader charges", "method": {"name": "r²SCAN, with Bader's analysis of the density", "program": "our DFT code", "known_error": "In our tests on over 100 crystals, our DFT code's and VASP's mean charges of an element differed by 0.01 e in the median, and by about 0.3 e at most, in perchlorates, where our DFT code's match a calculation with all the electrons."}, "notes": ["Sites are numbered by element in the order of the structure's list, and are given only where an element's atoms differ by 0.05 e or more.", "A Bader charge is not an oxidation state: in a salt it's usually smaller, and in an alloy it also counts how the atoms share the space.", "Our own script averages the atoms' charges, and gives any maximum of the density on a bond between two like atoms of a non-metal or metalloid to those atoms.", "Electrons between the atoms, as in an electride, count as an atom's unless the density has a maximum there.", "The values leave out spin–orbit coupling."], "structure": {"cell": {"a": 3.901, "c": 13.07}, "sites": [["Hf", "4f", "1/3", "2/3", 0.6027], ["Pt", "2b", 0, 0, 0.25], ["P", "2a", 0, 0, 0], ["P", "2c", "1/3", "2/3", 0.25]], "relaxed_in": "r²SCAN", "starting_structure": "a calculated one from the Alexandria database"}, "values": {"mean_charges_e": {"Hf": 1.8, "Pt": -1.19, "P": -1.2}, "charges_of_unlike_sites_e": {"P1": -1.89, "P2": -0.51}, "mean_basin_volumes_Å3": {"Hf": 13.7, "Pt": 19.6, "P": 19.6}}, "ground_state": {"method": "r²SCAN", "program": "our DFT code", "energy_above_hull_meV_per_atom": 128, "magnetic_order": "none"}, "run_times": {"this_property": ["Our DFT code, r²SCAN single point with Bader charges (10 atoms, 676 k-points): 36 s on 4 vCPUs (Intel Xeon)."]}}